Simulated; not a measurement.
{"material": "Ir(001) on MgWO₄(010) (wolframite structure)", "family": "metal films on oxides and halides", "design": {"metal": "Ir(001)", "substrate": "MgWO4(010)"}, "interface": "Ir(001) on MgWO₄(010) (wolframite structure)", "metal_structure": "fcc", "model": "A clean film on a clean face, at 0 K. It is strained to a common cell with at least six of its atoms to a layer, and never to a smaller one or a multiple of that, even where the two lattices match, so it usually meets the face at many different sites. The work of adhesion is the work to part them, or twice the metal's surface energy if that is less. The contact angle follows from it by the Young–Dupré equation.", "method": "r²SCAN+rVV10 with PAW at 450 eV, in the DFT code. The learned potential PET-MAD searched for the face's reconstruction and the film's placing, and DFT relaxed the lowest that it found, with the ceramic's lower half held and the film's outer layers rigid. There is no dipole correction. Each material's crystal and surface energy, and an insulator's band edges, were calculated once beforehand, and aren't among this design's timed runs.", "check_against_measurements": {"summary": "The work of adhesion was compared with published wetting, mostly read at second hand (Harding 1970, Ogino 1973, Li 1992, Gladkikh 2015, and others). Nearly all is of liquid drops, whose works were divided by 0.78, the median ratio of the liquids' measured tensions to the calculated surface energies. On 46 pairs, changes were 0.73 J/m² off, against 0.84 for predicting none, but changes of substrate alone were no better than predicting none, and Fe, Co and Ni on silica came out about 1 J/m² too low. So the least change is supported only for a change of metal. A single contact angle, fitted to all pairs, does better, at 0.60. Pairs that reacted in the laboratory were left out, though some are allowed here, such as Ti on MgO. The angle was not scored, and the height and the barrier are unchecked. Three pairs that were found later, on Y₂O₃ and BaTiO₃, were missed by 0.4 to 0.6 J/m², and leave those figures nearly as they are. Only 16 of the listed crystals were compared, so the rest are unchecked, as are films of Sb, Bi and compounds.", "properties": {"work of adhesion": {"bar": "missed, with an error in a change of 0.73 J/m² where at most 0.45 was allowed, and 73% of signs right where 80% were needed", "least_change_taken_as_resolved": "0.8 J/m²"}}, "failed": {"a work of adhesion's change between two substrates": "an error in a change of 0.68 J/m², against a bar of 0.45 and 0.60 for predicting no change"}}, "warnings": ["There is no Hubbard U, and no spin unless the metal is a magnet, so electrons that pass to the oxide's cations are poorly described."], "work_of_adhesion_J_per_m2": 0.86, "work_to_part_J_per_m2": 0.86, "work_to_part_before_sides_relax_J_per_m2": 1.2, "work_to_part_by_PET_MAD_J_per_m2": 0.24, "given_back_as_sides_relax_J_per_m2": {"film": 0.1, "ceramic": 0.24}, "contact_angle_degrees": 139, "metal_surface_energy_J_per_m2": 3.55, "ceramic_surface_energy_mean_of_both_faces_J_per_m2": 0.84, "first_layer_above_highest_ceramic_atom_angstrom": 2.16, "first_layer_to_nearest_ceramic_atom": {"Ir–O": {"least_angstrom": 2.19, "mean_angstrom": 2.58, "film_atoms": 13, "film_atoms_near_the_least": 8, "near_means_within_angstrom": 0.35}, "Ir–Mg": {"least_angstrom": 2.68, "mean_angstrom": 3.18, "film_atoms": 13, "film_atoms_near_the_least": 5, "near_means_within_angstrom": 0.35}, "Ir–W": {"least_angstrom": 3.48, "mean_angstrom": 3.86, "film_atoms": 13, "film_atoms_near_the_least": 8, "near_means_within_angstrom": 0.35}}, "in_the_top_angstrom_of_a_cell_of_the_bare_face": "2 O and 1 Mg", "area_angstrom2": 91.7, "film_principal_strains": [0.005, -0.0452], "angle_as_laid_between_film_shortest_in_plane_bond_and_face_shortest_repeat_degrees": 35.2, "k_mesh": [3, 3, 1], "electron_barrier_with_HSE06_edges_eV": 1.1, "ceramic_HSE06_gap_on_its_mesh_eV": 4.88, "barrier_range_over_the_middle_atoms_eV": 0.21, "barrier_definition": "The bulk's HSE06 conduction edge, lined up on the electrostatic potential at the slab's middle atoms, less the slab's r²SCAN+rVV10 Fermi level. The range is the span of those atoms' line-ups. That span is between single sites of a thin, relaxed slab, and isn't the mean's error. In 173 test designs the innermost atoms alone moved the mean by at most about 0.25 eV.", "bulk_HSE06_and_r2SCAN_edges_seconds_on_16_CPUs": 31, "crystals": ["MgWO₄ is indexed in P2/c, with a = 4.668 Å, b = 5.663 Å, c = 4.911 Å, β = 90.5°, as DFT relaxed it. It started from the Crystallography Open Database's entry 9013903, which PET-MAD relaxed first."], "structure_relaxed_by_PET_MAD": {"cell_angstrom": [[-0.076, 9.337, 0.0], [-9.821, 0.0, 0.0], [0.0, 0.0, 29.015]], "elements": ["O", "O", "O", "O", "O", "O", "O", "O", "Mg", "Mg", "Mg", "Mg", "W", "W", "W", "W", "O", "O", "O", "O", "O", "O", "O", "O", "O", "O", "O", "O", "O", "O", "O", "O", "W", "W", "W", "W", "Mg", "Mg", "Mg", "Mg", "O", "O", "O", "O", "O", "O", "O", "O", "O", "O", "O", "O", "O", "O", "O", "O", "Mg", "Mg", "Mg", "Mg", "W", "W", "W", "W", "O", "O", "O", "O", "O", "O", "O", "O", "O", "O", "O", "O", "O", "O", "O", "O", "W", "W", "W", "W", "Mg", "Mg", "Mg", "Mg", "O", "O", "O", "O", "O", "O", "O", "O", "Ir", "Ir", "Ir", "Ir", "Ir", "Ir", "Ir", "Ir", "Ir", "Ir", "Ir", "Ir", "Ir", "Ir", "Ir", "Ir", "Ir", "Ir", "Ir", "Ir", "Ir", "Ir", "Ir", "Ir", "Ir", "Ir", "Ir", "Ir", "Ir", "Ir", "Ir", "Ir", "Ir", "Ir", "Ir", "Ir", "Ir", "Ir", "Ir", "Ir", "Ir", "Ir", "Ir", "Ir", "Ir", "Ir", "Ir", "Ir", "Ir", "Ir", "Ir", "Ir"], "positions_angstrom": [[-2.103, 1.219, 5.506], [-7.014, 1.219, 5.506], [-2.141, 5.887, 5.506], [-7.052, 5.887, 5.506], [-0.366, 3.472, 5.5], [-5.276, 3.472, 5.5], [-0.404, 8.141, 5.5], [-5.315, 8.141, 5.5], [-3.67, 0.012, 6.029], [-8.58, 0.012, 6.029], [-3.708, 4.68, 6.029], [-8.618, 4.68, 6.029], [-1.236, 2.351, 6.571], [-6.146, 2.351, 6.571], [-1.274, 7.019, 6.571], [-6.184, 7.019, 6.571], [-4.637, 1.311, 7.076], [-9.547, 1.311, 7.076], [-4.675, 5.98, 7.076], [-9.586, 5.98, 7.076], [-2.75, 3.373, 7.076], [-7.661, 3.373, 7.076], [-2.789, 8.041, 7.076], [-7.699, 8.041, 7.076], [-0.32, 3.356, 8.261], [-5.231, 3.356, 8.261], [-0.358, 8.024, 8.261], [-5.269, 8.024, 8.261], [-2.169, 1.317, 8.265], [-7.08, 1.317, 8.265], [-2.207, 5.986, 8.265], [-7.118, 5.986, 8.265], [-3.699, 2.331, 8.715], [-8.609, 2.331, 8.715], [-3.737, 7.0, 8.715], [-8.648, 7.0, 8.715], [-1.228, 0.0, 9.537], [-6.138, 0.0, 9.537], [-1.266, 4.668, 9.537], [-6.176, 4.668, 9.537], [-2.97, 3.535, 9.818], [-7.88, 3.535, 9.818], [-3.008, 8.203, 9.818], [-7.918, 8.203, 9.818], [-4.434, 1.134, 9.818], [-9.345, 1.134, 9.818], [-4.473, 5.802, 9.818], [-9.383, 5.802, 9.818], [-2.002, 1.149, 11.237], [-6.899, 1.148, 11.167], [-2.002, 5.798, 11.258], [-6.923, 5.787, 11.191], [-0.529, 3.536, 11.26], [-5.431, 3.548, 11.193], [-0.53, 8.185, 11.24], [-5.455, 8.187, 11.171], [-3.694, -0.006, 11.429], [-8.582, 0.0, 11.43], [-3.72, 4.663, 11.444], [-8.632, 4.666, 11.445], [-1.277, 2.338, 12.343], [-6.186, 2.351, 12.275], [-1.255, 6.993, 12.343], [-6.166, 6.98, 12.276], [-4.638, 1.32, 12.735], [-9.564, 1.292, 12.751], [-4.614, 5.992, 12.768], [-9.538, 5.972, 12.808], [-2.814, 3.365, 12.809], [-7.737, 3.344, 12.77], [-2.788, 8.043, 12.751], [-7.715, 8.015, 12.737], [-0.352, 3.314, 14.059], [-5.297, 3.368, 13.916], [-0.329, 8.02, 14.034], [-5.248, 8.082, 13.853], [-2.198, 1.316, 14.033], [-7.103, 1.249, 13.849], [-2.174, 6.022, 14.059], [-7.052, 5.967, 13.916], [-3.773, 2.306, 14.374], [-8.629, 2.248, 14.366], [-3.718, 7.093, 14.367], [-8.574, 7.037, 14.373], [-1.299, 9.34, 15.234], [-6.212, 9.338, 14.986], [-1.249, 4.678, 15.253], [-6.171, 4.672, 15.123], [-3.131, 3.461, 15.604], [-7.749, 3.239, 15.605], [-3.02, 8.309, 15.502], [-7.664, 8.097, 15.539], [-4.683, 1.239, 15.536], [-9.323, 1.029, 15.502], [-4.596, 6.092, 15.601], [-9.218, 5.868, 15.594], [-8.544, 15.369, 17.72], [-9.275, 9.714, 17.681], [-10.731, 7.539, 17.802], [-10.079, 13.253, 17.832], [-11.508, 11.133, 17.802], [-12.963, 8.958, 17.68], [-14.513, 6.766, 17.695], [-12.235, 14.756, 17.833], [-13.768, 12.636, 17.723], [-15.257, 10.423, 17.616], [-6.982, 8.249, 17.615], [-16.067, 14.002, 17.86], [-7.729, 11.905, 17.699], [-6.621, 6.491, 19.626], [-7.307, 10.074, 19.536], [-8.843, 7.937, 19.608], [-8.134, 13.638, 19.68], [-9.594, 11.472, 19.669], [-11.118, 9.338, 19.661], [-12.641, 7.202, 19.67], [-10.401, 15.086, 19.696], [-11.911, 12.925, 19.696], [-13.393, 10.735, 19.608], [-14.928, 8.598, 19.534], [-14.177, 14.372, 19.68], [-15.615, 12.182, 19.626], [-8.524, 15.442, 21.598], [-9.232, 9.696, 21.598], [-10.725, 7.542, 21.598], [-10.017, 13.287, 21.598], [-11.51, 11.133, 21.598], [-13.003, 8.978, 21.598], [-14.497, 6.824, 21.598], [-12.295, 14.724, 21.598], [-13.788, 12.569, 21.598], [-15.282, 10.414, 21.598], [-6.954, 8.26, 21.598], [-16.066, 14.006, 21.598], [-7.739, 11.851, 21.598], [-6.561, 6.464, 23.515], [-7.346, 10.055, 23.515], [-8.84, 7.901, 23.515], [-8.131, 13.646, 23.515], [-9.624, 11.492, 23.515], [-11.118, 9.337, 23.515], [-12.611, 7.183, 23.515], [-10.409, 15.083, 23.515], [-11.903, 12.928, 23.515], [-13.396, 10.774, 23.515], [-14.889, 8.619, 23.515], [-14.181, 14.365, 23.515], [-15.674, 12.21, 23.515]]}, "structure_relaxed_by_DFT": {"cell_angstrom": [[-0.076, 9.337, 0.0], [-9.821, 0.0, 0.0], [0.0, 0.0, 29.015]], "elements": ["O", "O", "O", "O", "O", "O", "O", "O", "Mg", "Mg", "Mg", "Mg", "W", "W", "W", "W", "O", "O", "O", "O", "O", "O", "O", "O", "O", "O", "O", "O", "O", "O", "O", "O", "W", "W", "W", "W", "Mg", "Mg", "Mg", "Mg", "O", "O", "O", "O", "O", "O", "O", "O", "O", "O", "O", "O", "O", "O", "O", "O", "Mg", "Mg", "Mg", "Mg", "W", "W", "W", "W", "O", "O", "O", "O", "O", "O", "O", "O", "O", "O", "O", "O", "O", "O", "O", "O", "W", "W", "W", "W", "Mg", "Mg", "Mg", "Mg", "O", "O", "O", "O", "O", "O", "O", "O", "Ir", "Ir", "Ir", "Ir", "Ir", "Ir", "Ir", "Ir", "Ir", "Ir", "Ir", "Ir", "Ir", "Ir", "Ir", "Ir", "Ir", "Ir", "Ir", "Ir", "Ir", "Ir", "Ir", "Ir", "Ir", "Ir", "Ir", "Ir", "Ir", "Ir", "Ir", "Ir", "Ir", "Ir", "Ir", "Ir", "Ir", "Ir", "Ir", "Ir", "Ir", "Ir", "Ir", "Ir", "Ir", "Ir", "Ir", "Ir", "Ir", "Ir", "Ir", "Ir"], "positions_angstrom": [[-2.103, 1.219, 5.506], [-7.014, 1.219, 5.506], [-2.141, 5.887, 5.506], [-7.052, 5.887, 5.506], [-0.366, 3.472, 5.5], [-5.276, 3.472, 5.5], [-0.404, 8.141, 5.5], [-5.315, 8.141, 5.5], [-3.67, 0.012, 6.029], [-8.58, 0.012, 6.029], [-3.708, 4.68, 6.029], [-8.618, 4.68, 6.029], [-1.236, 2.351, 6.571], [-6.146, 2.351, 6.571], [-1.274, 7.019, 6.571], [-6.184, 7.019, 6.571], [-4.637, 1.311, 7.076], [-9.547, 1.311, 7.076], [-4.675, 5.98, 7.076], [-9.586, 5.98, 7.076], [-2.75, 3.373, 7.076], [-7.661, 3.373, 7.076], [-2.789, 8.041, 7.076], [-7.699, 8.041, 7.076], [-0.32, 3.356, 8.261], [-5.231, 3.356, 8.261], [-0.358, 8.024, 8.261], [-5.269, 8.024, 8.261], [-2.169, 1.317, 8.265], [-7.08, 1.317, 8.265], [-2.207, 5.986, 8.265], [-7.118, 5.986, 8.265], [-3.699, 2.331, 8.715], [-8.609, 2.331, 8.715], [-3.737, 7.0, 8.715], [-8.648, 7.0, 8.715], [-1.228, 0.0, 9.537], [-6.138, 0.0, 9.537], [-1.266, 4.668, 9.537], [-6.176, 4.668, 9.537], [-2.97, 3.535, 9.818], [-7.88, 3.535, 9.818], [-3.008, 8.203, 9.818], [-7.918, 8.203, 9.818], [-4.434, 1.134, 9.818], [-9.345, 1.134, 9.818], [-4.473, 5.802, 9.818], [-9.383, 5.802, 9.818], [-2.001, 1.147, 11.212], [-6.898, 1.147, 11.155], [-2.002, 5.8, 11.235], [-6.924, 5.79, 11.181], [-0.528, 3.536, 11.234], [-5.428, 3.546, 11.18], [-0.53, 8.189, 11.21], [-5.454, 8.189, 11.154], [-3.692, -0.005, 11.464], [-8.582, 0.002, 11.464], [-3.719, 4.665, 11.472], [-8.632, 4.669, 11.472], [-1.28, 2.34, 12.33], [-6.186, 2.35, 12.275], [-1.249, 6.996, 12.33], [-6.165, 6.986, 12.275], [-4.643, 1.316, 12.72], [-9.566, 1.292, 12.729], [-4.614, 5.996, 12.74], [-9.532, 5.977, 12.774], [-2.818, 3.358, 12.775], [-7.737, 3.34, 12.741], [-2.785, 8.043, 12.73], [-7.708, 8.019, 12.721], [-0.364, 3.315, 14.02], [-5.302, 3.364, 13.912], [-0.328, 8.03, 13.987], [-5.251, 8.08, 13.844], [-2.201, 1.305, 13.988], [-7.099, 1.255, 13.844], [-2.165, 6.019, 14.02], [-7.049, 5.971, 13.912], [-3.772, 2.303, 14.367], [-8.638, 2.253, 14.354], [-3.712, 7.082, 14.354], [-8.578, 7.031, 14.367], [-1.303, 9.335, 15.195], [-6.214, 9.336, 14.981], [-1.266, 4.666, 15.256], [-6.176, 4.667, 15.144], [-3.095, 3.468, 15.546], [-7.779, 3.289, 15.538], [-3.03, 8.316, 15.484], [-7.689, 8.118, 15.523], [-4.661, 1.216, 15.522], [-9.32, 1.019, 15.483], [-4.572, 6.045, 15.537], [-9.256, 5.865, 15.544], [-8.535, 15.374, 17.703], [-9.283, 9.727, 17.626], [-10.724, 7.538, 17.761], [-10.065, 13.266, 17.795], [-11.519, 11.133, 17.761], [-12.96, 8.944, 17.626], [-14.52, 6.778, 17.68], [-12.255, 14.742, 17.795], [-13.784, 12.633, 17.702], [-15.271, 10.442, 17.587], [-6.972, 8.229, 17.587], [-16.07, 14.004, 17.828], [-7.723, 11.893, 17.679], [-6.613, 6.492, 19.579], [-7.328, 10.064, 19.516], [-8.849, 7.929, 19.569], [-8.133, 13.64, 19.626], [-9.608, 11.478, 19.613], [-11.122, 9.335, 19.591], [-12.635, 7.192, 19.613], [-10.41, 15.09, 19.631], [-11.909, 12.918, 19.631], [-13.394, 10.742, 19.569], [-14.915, 8.607, 19.516], [-14.186, 14.367, 19.625], [-15.63, 12.179, 19.579], [-8.527, 15.44, 21.557], [-9.236, 9.694, 21.557], [-10.729, 7.54, 21.557], [-10.02, 13.285, 21.557], [-11.514, 11.131, 21.557], [-13.007, 8.976, 21.557], [-14.5, 6.822, 21.557], [-12.299, 14.722, 21.557], [-13.792, 12.567, 21.557], [-15.285, 10.413, 21.557], [-6.958, 8.258, 21.557], [-16.07, 14.004, 21.557], [-7.742, 11.849, 21.557], [-6.565, 6.462, 23.474], [-7.35, 10.054, 23.474], [-8.843, 7.899, 23.474], [-8.135, 13.644, 23.474], [-9.628, 11.49, 23.474], [-11.121, 9.335, 23.474], [-12.615, 7.181, 23.474], [-10.413, 15.081, 23.474], [-11.906, 12.926, 23.474], [-13.4, 10.772, 23.474], [-14.893, 8.617, 23.474], [-14.184, 14.363, 23.474], [-15.678, 12.208, 23.474]]}, "run_times": ["search of a film's placings with PET-MAD (148 atoms): 88 s on 16 vCPUs (Intel Xeon).", "r²SCAN+rVV10 relaxation of a slab, 5 runs (52 to 148 atoms): 60 to 641 s each on 16 vCPUs (AMD EPYC, Intel Xeon).", "r²SCAN+rVV10 levels of a slab (148 atoms): 346 s on 16 vCPUs (Intel Xeon)."]}